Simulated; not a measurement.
{"formula": "ErOs2Si2", "space_group": "I4/mmm", "property": "optical response and colour of a metal", "method": {"name": "r²SCAN", "program": "our DFT code", "known_error": "In our tests on 21 metals, its reflectance near 633 nm missed the measured one by 4 percentage points in the median, but by 19 to 28 in copper, TiN and AuAl₂, and in an earlier test by 38 in VN."}, "notes": ["The spectrum is that of independent particles, without local fields or spin–orbit coupling. The free electrons' damping isn't calculated, but taken as 0.1 eV. The transitions between bands are smeared by 0.1 eV, and their lifetimes, which would smooth peaks and dips, are left out.", "A reflectance is a flat surface's at normal incidence, and the colour is that of its mirror reflection in daylight. They and ε are means over polarisations. The film is free-standing and has that mean ε, and the sunlight is AM1.5G. The sphere is far smaller than the wavelength, and a value for a range is a mean over photon energy.", "The 4f electrons of Er are held in the core, so every transition from or to them is missing.", "The lowest plasmon is taken as the first energy at which ε₁ rises through zero with an ε₂ under 2, or under 5 if that zero is sharp. The strongest peak of energy loss can lie far higher. Over 8 eV ε₁ often grazes zero, so the plasmon can be many eV wide, and another zero could have counted. Its energy hasn't been tested against measurement.", "The remaining notes are on the crystal's structure and ground state.", "Er is calculated as trivalent, with its 4f electrons held in the core, so their moment and levels are left out. Its PAW file is pslibrary's, regenerated with an added f projector that was set by agreement with VASP.", "The ground state's values with spin–orbit coupling are our DFT code's without it, plus the changes that VASP finds in r²SCAN, since our DFT code can't add it with our PAW files that hold 4f electrons in the core."], "values": {"unscreened_plasma_energy_of_free_electrons_eV": 4.8, "least_unscreened_plasma_energy_over_polarisations_eV": 4.45, "polarisation_of_plasmon_and_onset": "along c", "lowest_plasmon_eV": 21.25, "interband_onset_eV": null, "reflectance_percent": {"450 nm": 36, "550 nm": 37, "633 nm": 41, "650 nm": 45}, "permittivity_at_633_nm": {"ε1": -0.32, "ε2": 7.6}, "interband_ε2": {"0.5 eV": 46, "0.75 eV": 34, "1 eV": 24, "1.25 eV": 19, "1.5 eV": 13, "2 eV": 6.9, "3 eV": 11, "5 eV": 10}, "plasmonic_quality_−ε1/ε2_at_633_nm": 0.04, "colour_CIELAB": {"L*": 67, "a*": 2, "b*": 1, "C*": 2}, "sunlight_absorbed_by_an_opaque_piece_percent": 47, "daylight_through_a_10_nm_film_percent": 46, "width_of_hyperbolic_range_eV": 0.0, "absorption_of_a_small_sphere_in_water_um2_per_um3": {"400 to 700 nm": 19, "700 to 1350 nm": 8.1}, "mean_interband_ε2_from_800_to_2500_nm": 26}, "structure": {"cell": {"a": 4.151, "c": 9.541}, "sites": [["Er", "2a", 0, 0, 0], ["Os", "4d", 0, 0.5, 0.25], ["Si", "4e", 0, 0, 0.3718]], "relaxed_in": "r²SCAN", "starting_structure": "a measured one from the Crystallography Open Database"}, "ground_state": {"method": "r²SCAN", "program": "our DFT code", "energy_above_hull_meV_per_atom": 0, "magnetic_order_without_4f_moments": "none"}, "notes_on_the_results": {"notes": ["The free electrons' plasma energy is 4.80 eV (4.4 across c and 5.4 along c). The plasmon is given for light polarised along c, where the crystal conducts best. That polarisation's ε₁ first rises through zero at 2.39 eV, but with an ε₂ of 5.9 that is too damped to count as a plasmon. The lowest zero that is sharp, or has little loss, is the plasmon at 21.25 eV.", "Up to 8 eV, the mean ε₂ of the transitions between bands has local peaks of 12 at 2.9 eV, 11 at 4.6 eV and 10 at 6.3 eV. For light polarised along c, the ε₂ of the transitions between bands is already over 1 at 0.3 eV, the lowest energy that is looked at, so no onset is given. A clear window, in which it stays under 1 just above the plasmon, is looked for only where the plasmon lies under 5 eV.", "At 633 nm, by axis, ε is 1.6 + 7.8i across c and −4.1 + 7.1i along c. Depending on the polarisation, it reflects 34% across c and 53% along c, a contrast of 18 points by the unrounded values.", "Between 0.5 and 5 eV, a small sphere of it in water absorbs with its most prominent peak at 1.94 eV, where its cross-section for each volume is 22 μm² per μm³ and ε is −4.4 + 7.1i for the polarisation that absorbs most. By 5 eV that cross-section has risen further, to 39. The sphere's plasmon needs ε₁ near −3.5 and a small ε₂.", "From 1.89 eV to 2.38 eV, ε₁ is negative for one polarisation and positive for another, and that is the widest of several such stretches. But to count as hyperbolic it has to be larger in size than ε₂ in both, and no such range is 0.05 eV wide. Within that stretch it comes nearest at 2.03 eV, where ε is 3.5 + 7.2i across c and −3.1 + 6.9i along c."]}, "run_times": {"this_property": ["Our DFT code, r²SCAN single point with independent-particle optics (5 atoms, 864 k-points, 41 empty bands): 2.8 min on 4 vCPUs (AMD EPYC)."]}}